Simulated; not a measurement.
{"formula": "NiIrCu14", "space_group": "Amm2", "property": "magnetic ground state among collinear orders", "method": {"name": "r²SCAN", "program": "dft", "known_error": "On metals of V to Ni other than oxides and halides in our tests, it told rightly whether a magnet has a net moment or is an antiferromagnet in 82 of 96, made strong magnets' net moments 14% too large on average, and gave moments to 13 of 22 that have no magnetic order. Its competing phases and elements may have used any of our builds. Put on one zero, their energies agreed within 0.13 meV per atom in nine of ten, but about one magnetic run in fifty ended in another state."}, "notes": ["The moments are spins alone, and a site's is that within a sphere whose radius is about 0.4 of its atom's shortest bond.", "The values leave out spin–orbit coupling.", "Plain r²SCAN's moments in the antiferromagnetic metals that we tested were about right where the measured ones are large, but 1 to 2 μB too high where those are about 2 μB or less. Plain r²SCAN also gives moments, small or large, to many metals that have no magnetic order."], "caution": "Some of these results are doubtful; see the notes after them.", "structure": {"cell": {"a": 8.299, "b": 5.082, "c": 8.803}, "sites": [["Ni", "2a", 0, 0, 0], ["Ir", "2a", 0, 0, 0.4978], ["Cu", "2b", 0.5, 0, 0.1645], ["Cu", "2b", 0.5, 0, 0.665], ["Cu", "4c", 0.2493, 0, 0.8313], ["Cu", "4c", 0.2537, 0, 0.3298], ["Cu", "4d", 0, 0.2488, 0.2475], ["Cu", "4e", 0.5, 0.2488, 0.9137], ["Cu", "8f", 0.2525, 0.2475, 0.081]], "relaxed_in": "r²SCAN", "starting_structure": "a calculated one from the Alexandria database"}, "values": {"magnetic_order": "antiferromagnetic", "kind_of_order_is_decided_in_this_method": false, "net_moment_μB_per_formula_unit": 0.0, "site_moments_μB": {"Ni": [0.26, -0.26], "Ir": [0.09, -0.09]}}, "ground_state": {"method": "r²SCAN", "program": "dft", "energy_above_hull_meV_per_atom": 33}, "notes_on_the_results": {"notes": ["The magnetic order is undecided, since the lowest states are too close to rank with confidence. The values are for one of them. Spins are parallel out to 5.08 Å, and opposed in all of the Ni–Ni pairs at 8.30 Å and in none at 8.80 Å. The spins form alternating (100) layers, 8.3 Å apart. Only some starts reach its moments, and DFT often gives such a metal moments that the real one lacks, so this one's may not be real.", "This is the lowest state found from eight collinear starts. With the full k-points, and relaxed only where that promised a gain, this state lies 0.3 meV per Ni below the state without moments. Relaxing this order promised next to no gain, so its structure is the one to which the parallel start relaxed."]}}